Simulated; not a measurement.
{"formula": "K4TlMn3Br12", "space_group": "Im-3m", "property": "orbital make-up of the electronic states", "method": {"name": "r²SCAN+U+rVV10 (U = 1.7 eV on Mn), with Löwdin's projections of the states", "program": "our DFT code", "known_error": "In our tests on eleven compounds of Cr to Ni, VASP's U, which acts on other orbitals than our DFT code's, gave the d states 1 to 9 points more of the valence edge, in one made the lowest empty state another band's, and moved the d states' centre up by up to 0.4 eV and the anion's p down by up to 0.6 in the five where those were compared, while another choice of orbitals often changes a share by 10 to 60% of itself."}, "notes": ["Our DFT code projects the states on free atoms' orbitals, made orthogonal by Löwdin's method, and our own script averages over energy, so counts and shares are approximate.", "A shell's centre is the mean energy of the middle 80% of its filled states, over all its element's atoms, and its marks are the means around their 10% and 90% points. Its count includes its share of the bonds, so a formally empty shell has one too.", "Energies are from the valence-band top, and states are counted down to −12 eV, or −17 for K 3p, Tl 6s, Tl 6p and Br 4p. A shell may have gaps between its marks, so its centre is a mean and needn't be a level. Weight in a distant band can pull a mark far out, and the centre too.", "The U lowers the filled states of the shell that it acts on and raises the empty ones, so these figures depend on its size.", "The shares of the highest filled and the lowest empty state are means over any states that are degenerate with them. Those within 0.3 eV can differ, since a flatter band nearby can outweigh that state.", "The rest of the states lies in shells that aren't named, such as most elements' outer s, or in no orbital, as between the atoms. Most metals' empty p shells aren't projected on, so their neighbours' counts and shares take in part of that weight.", "These states are calculated without spin–orbit coupling, which would split Br 4p and Tl 6p.", "The remaining notes are on the crystal's structure and ground state.", "In our tests on five chlorides and bromides, the gap in r²SCAN with a U was up to 1.5 eV too narrow.", "r²SCAN+U+rVV10 can choose the wrong magnetic order, or give one to a crystal that really has none."], "caution": "The crystal's structure or ground state is in some doubt; see the notes after the results.", "values": {"filled_shells": {"K 3p": {"electrons_per_atom": 6.0, "centre_eV": -13.51, "lower_mark_eV": -13.5, "upper_mark_eV": -13.5}, "Tl 6s": {"electrons_per_atom": 1.6, "centre_eV": -4.58, "lower_mark_eV": -8.2, "upper_mark_eV": -0.2}, "Tl 6p": {"electrons_per_atom": 1.2, "centre_eV": null, "lower_mark_eV": null, "upper_mark_eV": -1.9}, "Mn 3d": {"electrons_per_atom": 5.2, "centre_eV": -3.77, "lower_mark_eV": -4.6, "upper_mark_eV": -1.6}, "Br 4p": {"electrons_per_atom": 5.6, "centre_eV": -2.32, "lower_mark_eV": -4.3, "upper_mark_eV": -1.2}}, "shares_within_0.3_eV_of_the_valence_band_top_percent": {"Br 4p": 48, "Tl 6s": 40, "Mn 3d": 6, "the rest": 7}, "shares_within_0.3_eV_of_the_conduction_band_bottom_percent": {"Br 4p": 50, "Tl 6s": 37, "Mn 3d": 5, "the rest": 8}, "shares_of_the_highest_filled_state_percent": {"Br 4p": 52, "Tl 6s": 43, "the rest": 5}, "shares_of_the_lowest_empty_state_percent": {"Br 4p": 48, "Tl 6s": 45, "Mn 3d": 1, "the rest": 7}}, "structure": {"cell": {"a": 10.815}, "sites": [["K", "8c", 0.25, 0.25, 0.25], ["Tl", "2a", 0, 0, 0], ["Mn", "6b", 0, 0.5, 0.5], ["Br", "12d", 0.25, 0, 0.5], ["Br", "12e", 0.264, 0, 0]], "relaxed_in": "r²SCAN+U+rVV10 (U = 1.7 eV on Mn)", "starting_structure": "a calculated one from the Alexandria database"}, "ground_state": {"method": "r²SCAN+U+rVV10", "program": "our DFT code", "energy_above_hull_meV_per_atom": 85, "magnetic_order": "antiferromagnetic"}, "notes_on_the_results": {"notes": ["Part of Tl 6p lies far down, among the s bands, which pull its lower mark down to −14.8 eV, and can pull its centre too, which comes out at −6.89 eV, so neither is given as a value.", "The highest energy at which K 3p holds most of the states is −13.44 eV, and the next band begins 2.45 eV above that.", "The remaining notes are on the crystal's structure and ground state.", "The electrons with a U may settle in several states, and this is the lowest that a search found in this cell.", "The ground state's band edges weren't searched for again with spin–orbit coupling, so its gap with that may be too wide."]}, "run_times": {"this_property": ["Our DFT code, r²SCAN+U+rVV10 single point with density of states (40 atoms, 3×3×3 k-mesh, 5×5×5 k-mesh for the density of states, spin-polarised): 2.1 min on 16 vCPUs (Intel Xeon)."]}}